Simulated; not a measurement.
{"formula": "HgCd3S4", "space_group": "Pmn2_1", "property": "piezoelectric response", "method": {"name": "r²SCAN+rVV10, from the Berry phases and stresses of strained cells, the Born charges and the vibrations at Γ, at 0 K, with the response to a field in r²SCAN", "program": "dft", "known_error": "In our tests of r²SCAN on three crystals like wurtzite, d₃₃ was 2 to 20% from the measured one, and a soft crystal's coefficients, or those whose electrons' and atoms' parts largely cancel, can be much further off."}, "notes": ["The coefficients are the independent ones of one domain, in Voigt's notation, with x along a and y in the plane of a and b. e is for a held strain, and d for a free crystal. Both change sign in the inverted crystal.", "The values leave out spin–orbit coupling.", "The remaining notes are on the crystal's structure and ground state.", "Without spin–orbit coupling, a narrow gap in r²SCAN+rVV10 of a compound of Sb, Te, Hg or Tl can be too wide as well as too narrow."], "values": {"largest_longitudinal_e_C_per_m2": 0.54, "largest_longitudinal_d_pC_per_N": 12.3, "largest_shear_d_pC_per_N": 19.7, "size_of_hydrostatic_d_pC_per_N": 0.7, "largest_longitudinal_g_mV_m_per_N": 113, "largest_thickness_coupling_k2_percent": 3.0, "largest_shear_thickness_coupling_k2_percent": 7.0, "largest_clamped_film_e31f_C_per_m2": 0.59, "largest_harvesting_figure_GPa": 3.4, "e_C_per_m2": {"e15": -0.26, "e24": -0.25, "e31": -0.31, "e32": -0.31, "e33": 0.54}, "d_pC_per_N": {"d15": -19.7, "d24": -19.4, "d31": -6.4, "d32": -6.5, "d33": 12.3}, "elastic_constants_GPa": {"C11": 83.8, "C12": 55.3, "C13": 48.1, "C22": 83.7, "C23": 48.1, "C33": 94.4, "C44": 13.0, "C55": 13.0, "C66": 14.2}}, "structure": {"cell": {"a": 8.297, "b": 7.186, "c": 6.758}, "sites": [["Hg", "2a", 0, 0.1666, 0], ["Cd", "2a", 0, 0.8337, 0.4994], ["Cd", "4b", 0.2501, 0.3333, 0.4993], ["S", "2a", 0, 0.1667, 0.3787], ["S", "2a", 0, 0.8311, 0.8747], ["S", "4b", 0.2483, 0.6657, 0.3747]], "relaxed_in": "r²SCAN+rVV10", "starting_structure": "a calculated one from the Alexandria database"}, "ground_state": {"method": "r²SCAN+rVV10", "program": "dft", "energy_above_hull_meV_per_atom": 13, "magnetic_order": "none"}, "notes_on_the_results": {"notes": ["The longitudinal e is largest in size along c, at +0.54 C/m². Of that, −0.74 comes from the electrons with the atoms held, and +1.28 from the atoms' shifts, to which the vibration at 217 cm⁻¹ (79% S and 19% Cd, by kinetic energy) gives +1.20.", "A plate's most nearly longitudinal thickness vibration has a coupling k² of up to 3.0%, with the plate's normal along c. Along it, the static permittivity with the cell held is 11.1, and the stiffness against stretching is 94 GPa. A shear thickness vibration's k² is up to 7.0%, with the normal along (x, y, z) = (0.00, 0.52, 0.85). Its motion is along (x, y, z) = (0.00, 0.90, −0.44), with an e of 0.37 C/m² in size and a stiffness at zero field of 18.5 GPa. The static permittivity along that normal is 10.9.", "In a film that its substrate holds in the plane, the transverse coefficient e₃₁,f, which is the charge on its faces for a stretch in the plane, is up to 0.59 C/m² in size, with the film's normal along c. With that normal, e₃₁,f is −0.59 C/m² for a stretch along (x, y, z) = (0.00, 1.00, 0.00), against −0.58 for one across that. Of the −0.59, +0.74 comes from the electrons with the atoms held, and −1.33 from the atoms' shifts, to which the vibration at 217 cm⁻¹ (79% S and 19% Cd, by kinetic energy) gives −1.24. The harvesting figure e₃₁,f²/ε is up to 3.4 GPa, with the normal along c, where the film's relative permittivity is 11.4.", "In size, the largest longitudinal d is 12.3 pC/N, along c. The largest voltage coefficient g of a plate with electrodes on its faces, which is d over the free crystal's permittivity, both along its normal, is 113 mV m/N, along c. The largest shear coefficient of any cut is 19.7 pC/N in size, with the field along a, and the shear in a plane that contains the field. The hydrostatic coefficient, which is the polarisation that an equal pressure on all sides gives, is 0.7 pC/N in size. For a field along the polar axis, in whichever sense gives the larger result, the least of the three principal strain coefficients is −6.5 pC/N."]}, "run_times": {"this_property": ["r²SCAN+rVV10 finite-difference Γ-point phonons with their ground state (16 atoms, 72 k-points): 4.5 min on 16 vCPUs (AMD EPYC).", "r²SCAN DFPT permittivity and Born charges with their ground state (16 atoms, 72 k-points, 336-point k-mesh for the density and further k-points of its own for the field's response): 2.8 min on 16 vCPUs (AMD EPYC).", "r²SCAN+rVV10 single point with Berry-phase polarisation, 7 runs (16 atoms, 100 k-points): 13 to 27 s each on 16 vCPUs, summing to 2.1 min.", "Together these used 2.5 vCPU-hours."]}}